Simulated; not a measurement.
{"formula": "RbKNaCl3", "space_group": "P2_1/m", "property": "orbital make-up of the electronic states", "method": {"name": "r²SCAN+rVV10, with Löwdin's projections of the states", "program": "our DFT code", "known_error": "In our tests on 61 crystals, our DFT code and VASP agreed within 0.05 eV on a centre and 1 point on a share nine times in ten, but another choice of orbitals often changes a share by 10 to 60% of itself, and typically moves a centre by 0.1 eV, or by 0.3 for an early metal's d and 0.7 for a metal's p."}, "notes": ["Our DFT code projects the states on free atoms' orbitals, made orthogonal by Löwdin's method, and our own script averages over energy, so counts and shares are approximate.", "A shell's centre is the mean energy of the middle 80% of its filled states, over all its element's atoms, and its marks are the means around their 10% and 90% points. Its count includes its share of the bonds, so a formally empty shell has one too.", "Energies are from the valence-band top, and states are counted down to −17 eV. A shell may have gaps between its marks, so its centre is a mean and needn't be a level. Weight in a distant band can pull a mark far out, and the centre too.", "The shares of the highest filled and the lowest empty state are means over any states that are degenerate with them. Those within 0.3 eV can differ, since a flatter band nearby can outweigh that state.", "These states are calculated without spin–orbit coupling, which would split Rb 4p.", "The remaining notes are on the crystal's structure and ground state.", "The gap of a halide in r²SCAN+rVV10 is typically 25 to 35% too narrow, by our tests."], "caution": "Some of these results are doubtful; see the notes after them.", "structure": {"cell": {"a": 7.548, "b": 4.301, "c": 11.065, "beta": 102.27}, "sites": [["Rb", "2e", 0.1511, 0.25, 0.183], ["K", "2e", 0.7373, 0.25, 0.4486], ["Na", "2e", 0.3726, 0.25, 0.8601], ["Cl", "2e", 0.0603, 0.25, 0.6755], ["Cl", "2e", 0.5464, 0.25, 0.6697], ["Cl", "2e", 0.7231, 0.25, 0.0182]], "relaxed_in": "r²SCAN+rVV10", "starting_structure": "a calculated one from the Alexandria database"}, "values": {"filled_shells": {"Rb 4p": {"electrons_per_atom": 6.0, "centre_eV": -8.51, "lower_mark_eV": -8.6, "upper_mark_eV": -8.4}, "K 3p": {"electrons_per_atom": 6.0, "centre_eV": -11.13, "lower_mark_eV": -11.2, "upper_mark_eV": -11.0}, "Cl 3p": {"electrons_per_atom": 5.8, "centre_eV": -0.81, "lower_mark_eV": -1.5, "upper_mark_eV": -0.3}}, "shares_within_0.3_eV_of_the_valence_band_top_percent": {"Cl 3p": 99, "the rest": 1}, "shares_within_0.3_eV_of_the_conduction_band_bottom_percent": {"Cl 3p": 2, "the rest": 98}, "shares_of_the_highest_filled_state_percent": {"Cl 3p": 99, "the rest": 1}, "shares_of_the_lowest_empty_state_percent": {"the rest": 100}}, "ground_state": {"method": "r²SCAN+rVV10", "program": "our DFT code", "energy_above_hull_meV_per_atom": 30, "magnetic_order": "none"}, "notes_on_the_results": {"notes": ["The highest energy at which Rb 4p holds most of the states is −8.37 eV, and the next band begins 6.65 eV above that. The highest energy at which K 3p holds most of the states is −10.97 eV, and the next band begins 2.35 eV above that.", "The rest of the states lies in shells that aren't named, such as most elements' outer s, or in no orbital, as between the atoms. At the conduction-band bottom it is so large that the named shells are a poor description. Most metals' empty p shells aren't projected on, so their neighbours' counts and shares take in part of that weight."]}, "run_times": {"this_property": ["Our DFT code, r²SCAN+rVV10 single point with density of states (12 atoms, 72 k-points, 520-point k-mesh for the density of states): 39 s on 16 vCPUs (Intel Xeon)."]}}